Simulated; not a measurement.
{"formula": "AgSO3F", "space_group": "P2_1", "property": "point defect", "of": {"defect": "Ag vacancy", "site": ["Ag", "2a", 0.2074, 0, 0.1942]}, "method": {"name": "r²SCAN supercell at one k-point, searched from several starting structures in PBEsol, corrected for its size, and set against HSE06's band edges", "program": "VASP 6.6.1, with our DFT code for the band edges and the permittivity, and pydefect 0.10.1 for the correction", "known_error": "This sort of defect wasn't checked systematically, but donors' levels deeper than 0.1 eV were 0.4 eV from measured ones on average, and anion vacancies' 0.6 eV, and localised holes were up to 0.8 eV too deep; formation energies were 0.5 eV off for Schottky and Frenkel pairs, nearly all in halides, and a like calculation of neutral oxygen vacancies was 0.8 eV off."}, "notes": ["Charges from +1 to −1 were calculated, in a supercell of 72 atoms whose images lie 9.7 Å apart. There, at one mean-value k-point, away from Γ, VASP relaxed nine defect structures with PBEsol, and then, with r²SCAN, the best at each charge that the defect held. A relaxation stops, often at its first step in the second functional, once it is predicted to gain under 4 meV more in the first or 8 meV in the second, and that gain is counted. One that runs out of steps may have up to 50 meV left. The size correction (after Kumagai and Oba) uses a static permittivity of 5.6 to 6.3 by axis. Of two sites it is on the one that is lowest at a charge of −1, by 0.14 eV in PBEsol. Its other charges were started only there, and on another site its levels may differ.", "The remaining notes are on the crystal's structure and ground state.", "r²SCAN puts Cu's and Ag's filled d levels too high, so such a compound's gap is typically 0.8 to 1.5 eV too narrow, and can close."], "caution": "Some of these results are doubtful; see the notes after them.", "values": {"host_band_gap_eV": 4.39, "stable_charges": [0, -1], "further_charges_may_be_stable": true, "transition_levels": [{"charges": "0/-1", "above_valence_band_eV": 1.74, "below_conduction_band_eV": 2.66, "kind": "hole localised at the defect"}], "formation_energy_with_fermi_level_at_valence_band_top_eV": {"0": -0.41, "-1": 1.33}, "formation_energy_with_fermi_level_in_mid_gap_eV": -0.87, "growth_for_these_energies": {"favours_the_defect": "most", "chemical_potentials_from_elements_at_0_K_eV": {"Ag": -0.83}, "in_equilibrium_with": ["O₂ gas at 1000 K and 1 bar", "solid SO₂F₂ from the Materials Project", "solid Ag₂S₂O₇ from the Materials Project"]}, "opposite_growth": {"chemical_potentials_from_elements_at_0_K_eV": {"Ag": -0.08}, "in_equilibrium_with": ["solid Ag₂F from the Materials Project", "solid Ag₂S from the Materials Project", "solid Ag₃SO₄ from our own calculations"], "adds_to_formation_energy_eV": 0.76}, "unpaired_electrons": {"0": 1, "-1": 0}, "capture_of_a_carrier": {"charge_before": 0, "captures": "electron", "zero_phonon_line_eV": 2.66, "relaxation_energy_eV": 1.19, "mean_phonon_energy_meV": 67, "huang_rhys_factor": null, "classical_barrier_to_nonradiative_capture_eV": 0.45, "emission_peak_if_radiative_eV": 1.47, "emission_width_at_300_K_eV": 0.72}}, "structure": {"cell": {"a": 5.402, "b": 8.205, "c": 7.57, "beta": 94.94}, "sites": [["Ag", "2a", 0.2074, 0, 0.1942], ["Ag", "2a", 0.2076, 0.5253, 0.2227], ["S", "2a", 0.2742, 0.2844, 0.6511], ["S", "2a", 0.3231, 0.7619, 0.8228], ["O", "2a", 0.0593, 0.2676, 0.7523], ["O", "2a", 0.2156, 0.6151, 0.8896], ["O", "2a", 0.2201, 0.9144, 0.8791], ["O", "2a", 0.2632, 0.4164, 0.5261], ["O", "2a", 0.4067, 0.2599, 0.1705], ["O", "2a", 0.488, 0.7646, 0.2457], ["F", "2a", 0.2396, 0.7582, 0.6177], ["F", "2a", 0.2587, 0.1233, 0.5315]], "relaxed_in": "r²SCAN", "starting_structure": "a calculated one from the Materials Project"}, "ground_state": {"method": "r²SCAN", "program": "our DFT code", "energy_above_hull_meV_per_atom": 0, "magnetic_order": "none"}, "notes_on_the_results": {"notes": ["Its formation energy is below zero at every Fermi level, so either the crystal takes up this defect in bulk, or a competing phase that would limit it isn't listed.", "Aligned by the mean electrostatic potential, HSE06's valence-band top lies 0.96 eV below r²SCAN's, and its conduction-band bottom 0.57 eV above r²SCAN's, whose gap is 2.86 eV with the supercell's settings. Unless it is said below, a deep level stays put while those edges move, so its depth changes by that edge's shift.", "At the level (0/−1) the hole is localised on a single Ag (one with 6 O neighbours). Its energy is taken from the orbital that it empties, in the distorted cell with that orbital filled, since r²SCAN would spread it out, and moves with the valence-band top from r²SCAN to HSE06. It isn't known whether the defect can turn positive, since no starting structure put a second hole into the first one's distortion.", "At a charge of −1, its 5 nearest O (at first 2.40 to 2.50 Å away) move by up to 0.2 Å outwards, and its nearest F (at first 2.74 Å away) moves about 0.05 Å inwards. At a charge of 0 the defect has the localised hole. 77% of its orbital is on one Ag. The Ag's 6 bonds to O, of 2.38 to 2.61 Å, change by between −0.36 and +0.07 Å. The Ag moves 0.19 Å relative to those neighbours.", "At a charge of 0 the defect can capture an electron from the conduction-band bottom, which frees 2.66 eV. The atoms then move, by 6.1 amu^½ Å in mass-weighted distance, and give 1.19 eV to phonons, so the emission peaks at 1.47 eV. Of that relaxation, 0.37 eV is the correction for the cell's size, mostly for the ions' polarisation beyond it. The motion and its forces are only those within the cell. By the forces that set off that motion, the phonons' mean energy is 67 meV, and so the Huang–Rhys factor is 18. That makes the band 0.67 eV wide at half its height in the cold, and 0.72 eV at 300 K. The two states' parabolas cross 0.45 eV up, which is the classical barrier to capture without light. Any error in HSE06's gap passes into these energies. Stiff modes rule the phonons' mean energy, and far softer ones the atoms' motion, so that Huang–Rhys factor can't be trusted. The electron is taken from its band's edge, though by this method it first traps itself in this crystal, by 0.28 eV, which would lower the zero-phonon line by as much. In our tests in GaN, this method's emission peaks were 0.15 to 0.9 eV too low.", "By this method a hole also traps itself in the perfect crystal, by 1.04 eV, so no more than the rest of its depth binds it to the defect.", "F₂ and O₂ are taken as no richer than at 1000 K and 1 bar, and all else is at 0 K. With the Fermi level less than 3.07 eV below the conduction-band bottom its energy is below zero, so it would form until it had pushed the Fermi level back.", "HSE06 often makes so wide a gap too narrow, by a few tenths of an eV or, in the widest, by over 2 eV, so levels may lie further from one edge or both than is given, and one just inside the true gap may be missed. The edges' error also passes into the formation energies of charged states, and of those with a shallow or localised carrier."]}, "run_times": {"this_property": ["Our DFT code, r²SCAN single point (24 atoms, 36 k-points): 24 s on 4 vCPUs (Intel Xeon 6975P-C).", "Our DFT code, HSE06 single point with band energies (24 atoms, 36 k-points, bands at 1 k-point): 2.5 min on 16 vCPUs (AMD EPYC).", "Our DFT code, r²SCAN single point with band energies (24 atoms, 60 k-points, bands at 4 k-points): 18 s on 4 vCPUs (AMD EPYC 9R45).", "Our DFT code, r²SCAN DFPT Γ-point phonons, permittivity and Born charges with their ground state (24 atoms, 36 k-points, further k-points of its own for the field's response): 7 s on one H100 GPU.", "pydefect, finite-size charge corrections, 17 runs: 2 to 5 s each on 4 vCPUs, summing to 54 s.", "Its runs, timed or not, include those on the perfect crystal, and any on an element, but not those behind its hull of competing phases."]}}